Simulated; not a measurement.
{"formula": "MnFe6Ge6", "space_group": "Immm", "property": "plasma frequency and Fermi velocity", "method": {"name": "r²SCAN", "program": "The DFT code and BoltzTraP2 26.3.1", "known_error": "In our tests on 28 metals, its plasma frequencies missed the measured ones by 13% in the median and were mostly too high, most of all in the magnets Fe and FeSn, at 1.7 and 2.6 times the measured."}, "notes": ["BoltzTraP2 interpolated the bands from 1408 irreducible k-points. The sums over the Fermi surface are at 300 K, without spin–orbit coupling. The plasma frequency is Drude's, unscreened. All electrons are taken to have one mean free path λ, which isn't calculated. Correlations that make electrons heavier are left out.", "These are the figures of the magnetic order that is given, and can change much with that order.", "The remaining notes are on the crystal's structure and ground state.", "r²SCAN puts the magnetic metals Cr, Fe and Co too low in energy beside many of their compounds, so one that has been made can seem unstable, most of all where that element is among its competing phases.", "r²SCAN can give a metal moments that are too large, or that the real one lacks, and can choose the wrong order."], "values": {"plasma_frequency_eV": 4.26, "rms_fermi_velocity_1e5_m_per_s": 4.92, "resistivity_times_mean_free_path_1e-16_ohm_m2": 14.7, "lowest_plasma_frequency_eV": 3.43, "highest_plasma_frequency_eV": 5.54, "resistivity_times_mean_free_path_along_best_axis_1e-16_ohm_m2": 9.54, "resistivity_times_mean_free_path_along_worst_axis_1e-16_ohm_m2": 20.3, "spin_polarisation_of_current_percent": 38}, "structure": {"cell": {"a": 5.02, "b": 8.111, "c": 8.699}, "sites": [["Mn", "2a", 0, 0, 0], ["Fe", "4h", 0, 0.246, 0.5], ["Fe", "8k", 0.25, 0.25, 0.25], ["Ge", "4g", 0, 0.3402, 0], ["Ge", "4i", 0, 0, 0.3258], ["Ge", "4j", 0.5, 0, 0.1594]], "relaxed_in": "r²SCAN", "starting_structure": "a calculated one from the Alexandria database"}, "ground_state": {"method": "r²SCAN", "program": "dft", "energy_above_hull_meV_per_atom": 37, "magnetic_order": "ferromagnetic"}, "notes_on_the_results": {"notes": ["The plasma frequency is 5.54 eV along b, 3.45 along c and 3.43 along a, with a root mean square of 4.26.", "The resistivity times λ is 9.54 × 10⁻¹⁶ Ω m² along b, 20.0 along c and 20.3 along a, with a harmonic mean of 14.7.", "The mean plasma frequency is 3.54 eV for the majority spin and 2.36 eV for the minority spin, which add in squares. In these sums the two spins have 0.17 and 0.22 states per eV and atom, with root-mean-square velocities of 6.15 and 3.66 × 10⁵ m/s. With one relaxation time, the current's spin polarisation is 38%, in favour of the majority spin."]}, "run_times": {"this_property": ["r²SCAN single point with band energies, 11 runs (13 atoms, 540 k-points, spin-polarised): from 30 s (bands at 89 k-points) to 89 s (bands at 352 k-points) on 16 vCPUs (AMD EPYC), summing to 10 min.", "BoltzTraP2, band interpolation and Boltzmann transport, 4 runs (13 atoms, 14 bands): from 8 s (89 irreducible k-points) to 36 s (1,408 irreducible k-points) on 4 vCPUs (AMD EPYC), summing to 76 s.", "Together these used 2.8 vCPU-hours."]}}